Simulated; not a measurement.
{"formula": "C10H26IKN2O6", "space_group": "P-1", "property": "Seebeck coefficient against doping and temperature", "of": {"carriers": "holes"}, "method": {"name": "Boltzmann equation at a constant relaxation time, on HSE06's bands with spin–orbit coupling, as our own script fitted them to its levels and r²SCAN's", "program": "The DFT code and BoltzTraP2 26.3.1", "known_error": "In our only tests with gaps over 1 eV in r²SCAN, on three oxides and TiCoSb, whose gaps reach 2.2 eV, it fell short of all 14 measured coefficients, typically by a third."}, "notes": ["BoltzTraP2 interpolated the bands from 142 k-points that symmetry leaves distinct, and misses further points near the edges by about 2 meV.", "Each mass is that of one parabolic band with as many holes and the same conductivity or Seebeck coefficient.", "While one sign of carrier conducts, the coefficient depends on how the relaxation time changes with energy, and not on its length. The second set of values has scattering in proportion to the density of states, which in doped crystals missed measurements by more, nearly always falling short, and sometimes had the wrong sign.", "The highest power factor is sought among the dopings of 10¹⁷ to 10²¹ per cm³ that give the coefficient the carriers' own sign, and leave the Fermi level within 0.5 eV of the gap.", "Doping only moves the Fermi level in the static crystal's bands, which is crude at 10²¹ per cm³. Phonon drag and polarons are left out, and whether the crystal can be so doped or so heated isn't calculated.", "The remaining notes are on the crystal's structure and ground state.", "The gap in r²SCAN+rVV10 is typically 20 to 30% too narrow, by our tests.", "With spin–orbit coupling a gap in r²SCAN+rVV10 is usually too narrow, so it needn't be nearer the real one than the gap without."], "caution": "Some of these results are doubtful; see the notes after them.", "structure": {"cell": {"a": 5.646, "b": 5.546, "c": 13.739, "alpha": 84.82, "beta": 82.92, "gamma": 75.9}, "sites": [["K", "1a", 0, 0, 0], ["C", "2i", 0.2778, 0.6183, 0.7755], ["C", "2i", 0.3339, 0.3225, 0.6487], ["C", "2i", 0.3391, 0.7208, 0.2436], ["C", "2i", 0.4133, 0.3746, 0.3638], ["C", "2i", 0.4142, 0.917, 0.1683], ["O", "2i", 0.2579, 0.5121, 0.042], ["O", "2i", 0.2319, 0.0926, 0.1511], ["O", "2i", 0.3697, 0.1072, 0.869], ["N", "2i", 0.4623, 0.4598, 0.7058], ["H", "2i", 0.1503, 0.7515, 0.7323], ["H", "2i", 0.1828, 0.4988, 0.8241], ["H", "2i", 0.3511, 0.4556, 0.9811], ["H", "2i", 0.1995, 0.4593, 0.6095], ["H", "2i", 0.2106, 0.8153, 0.302], ["H", "2i", 0.2446, 0.2034, 0.7002], ["H", "2i", 0.2797, 0.4903, 0.4148], ["H", "2i", 0.2473, 0.6108, 0.2057], ["H", "2i", 0.2525, 0.3542, 0.0809], ["H", "2i", 0.3732, 0.7163, 0.8171], ["H", "2i", 0.3207, 0.2758, 0.3213], ["H", "2i", 0.4703, 0.2125, 0.5968], ["H", "2i", 0.4475, 0.7558, 0.5969], ["I", "1b", 0, 0, 0.5]], "relaxed_in": "r²SCAN+rVV10", "starting_structure": "a measured one from the Crystallography Open Database"}, "values": {"net_doping_per_cm3": [1e+18, 1e+19, 1e+20, 1e+21], "seebeck_coefficient_microvolt_per_K": {"300 K": [726, 528, 330, 138], "600 K": [770, 572, 373, 171], "900 K": [782, 583, 384, 179]}, "seebeck_coefficient_with_scattering_by_density_of_states_microvolt_per_K": {"300 K": [676, 478, 281, 98], "600 K": [749, 551, 352, 154], "900 K": [772, 574, 375, 173]}, "seebeck_coefficient_by_axis_microvolt_per_K": {"best conducting": {"300 K": [711, 513, 315, 131], "600 K": [770, 572, 374, 175], "900 K": [785, 586, 387, 183]}, "second": {"300 K": [750, 551, 353, 146], "600 K": [770, 572, 372, 165], "900 K": [777, 579, 380, 174]}, "third": {"300 K": [747, 549, 355, 184], "600 K": [796, 597, 399, 196], "900 K": [799, 600, 402, 196]}}, "conductivity_over_relaxation_time_1e18_per_ohm_m_s": {"300 K": [0.0015, 0.015, 0.14, 1.1], "600 K": [0.00077, 0.0077, 0.076, 0.66], "900 K": [0.00052, 0.0052, 0.051, 0.45]}, "conductivity_over_relaxation_time_by_axis_1e18_per_ohm_m_s": {"best conducting": {"300 K": [0.0027, 0.027, 0.26, 2.0], "600 K": [0.0013, 0.013, 0.13, 1.1], "900 K": [0.00089, 0.0089, 0.088, 0.79]}, "second": {"300 K": [0.0017, 0.017, 0.17, 1.4], "600 K": [0.00098, 0.0098, 0.096, 0.83], "900 K": [0.00065, 0.0065, 0.064, 0.56]}, "third": {"300 K": [2e-05, 0.0002, 0.002, 0.017], "600 K": [1.3e-05, 0.00013, 0.0013, 0.012], "900 K": [9.9e-06, 9.9e-05, 0.00098, 0.0091]}}, "fermi_level_below_the_valence_band_top_eV": {"300 K": [-0.17, -0.11, -0.05, 0.02], "600 K": [-0.4, -0.28, -0.16, -0.03], "900 K": [-0.63, -0.45, -0.27, -0.08]}, "conductivity_mass_in_electron_masses": {"300 K": [19, 19, 20, 25], "600 K": [37, 37, 37, 43], "900 K": [55, 55, 55, 62]}, "seebeck_mass_in_electron_masses": {"300 K": [6.1, 6.1, 6.0, 5.4], "600 K": [4.3, 4.3, 4.2, 3.7], "900 K": [3.1, 3.1, 3.1, 2.7]}, "highest_power_factor_over_relaxation_time_1e10_W_per_m_K2_s": {"300 K": 2.4, "600 K": 2.0, "900 K": 1.5}, "doping_at_that_power_factor_per_cm3": {"300 K": 5e+20, "600 K": 7e+20, "900 K": 8e+20}, "seebeck_coefficient_at_that_power_factor_microvolt_per_K": {"300 K": 192, "600 K": 202, "900 K": 204}, "gap_of_these_bands_eV": 5.66}, "ground_state": {"method": "r²SCAN+rVV10", "program": "dft", "energy_above_hull_meV_per_atom": 115, "magnetic_order": "none"}, "notes_on_the_results": {"notes": ["The holes are so heavy that they may hop rather than move in bands, which the calculation assumes.", "The bands are r²SCAN's, corrected by a fit to HSE06's own levels at 49 k-points. Near the edges the fit misses a point that is left out of it by about 15 meV, on average.", "The bands have a gap of 5.66 eV, against a gap of 4.81 eV in r²SCAN with spin–orbit coupling.", "Within 0.3 eV of their top, the valence bands have maxima at the zone-boundary point k = (0, 0, 0.5) (one valley) and at Γ (one valley, 0.09 eV lower). Here k is in the reciprocal axes of the conventional cell. Near the conduction band's bottom the fit misses one of HSE06's own levels by 86 meV. Valleys with a barrier of under 15 meV between them count as one.", "The values without an axis are for grains of all orientations side by side. In so low a symmetry the axes are the conductivity's principal ones, which are found anew at each doping and temperature. It can conduct under 5% as well along the third as it does at best, so the coefficient there is of little use.", "The remaining notes are on the crystal's structure and ground state.", "The crystal's relaxation moved far from the starting structure.", "Its volume ends 6% smaller than in the measured structure from which it began. The calculation leaves out thermal and zero-point expansion."]}, "run_times": {"this_property": ["r²SCAN single point, 2 runs (46 atoms): 9 s (24 k-points) and 22 s (112 k-points) on 16 vCPUs (AMD EPYC).", "r²SCAN single point with band energies, 2 runs (46 atoms, 24 k-points): 12 s (bands at 14 k-points) and 15 s (bands at 77 k-points) on 16 vCPUs (AMD EPYC).", "r²SCAN+SOC single point with band energies, 5 runs (46 atoms, 24 k-points): from 26 s (bands at 7 k-points) to 57 s (bands at 58 k-points) on 16 vCPUs, summing to 3.4 min.", "Gaussian-process model of a hybrid's correction to the bands, 4 runs: 1 to 2 s each on 4 vCPUs, summing to 5 s.", "HSE06+SOC single point with band energies, 3 runs (46 atoms, 12 k-points, light settings): from 1.8 min (bands at 18 k-points) to 1.8 min (bands at 12 k-points) on 32 vCPUs (AMD EPYC), summing to 5.3 min.", "BoltzTraP2, band interpolation and Boltzmann transport (46 atoms, 9 bands, 142 irreducible k-points): 6 s on 4 vCPUs (Intel Xeon).", "BoltzTraP2, band interpolation and search for valleys (46 atoms, 9 bands, 142 irreducible k-points): 3 s on 4 vCPUs (Intel Xeon).", "Together these used 4.0 vCPU-hours."]}}